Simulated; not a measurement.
{"formula": "NaBaP", "space_group": "P-62m", "property": "Raman spectrum", "method": {"name": "harmonic modes at Γ, from force constants by displacements in r²SCAN+rVV10, and Born charges and Raman tensors by perturbation theory in r²SCAN, with Placzek's formula for a powder's areas at 532 nm and 300 K, off resonance", "program": "The DFT code, with our own scripts for the modes, their symmetries and their areas", "known_error": "In our tests on 40 insulators, half of 110 measured Raman lines were met within 1.4%, and nine in ten within 7%; the line of largest area was the one that is measured strongest in 8 of 10 crystals (whose spectra we took from memory), and no efficiency was set against a measured one."}, "notes": ["Strongest means of largest area. Widths aren't calculated, and a narrow line may stand taller.", "Only a few kinds of bond are examined in naming a mode's motion, so it may also stretch others.", "Stability away from Γ wasn't calculated.", "The remaining notes are on the crystal's structure and ground state.", "The gap in r²SCAN+rVV10 is typically 20 to 30% too narrow, by our tests."], "caution": "Some of these results are doubtful; see the notes after them.", "values": {"lines_allowed_by_symmetry": 10, "strongest_line_cm-1": 188, "strongest_line_percent_of_area": 23, "strongest_line_efficiency_1e-9_per_cm_per_sr": 700, "total_efficiency_1e-9_per_cm_per_sr": 3100, "lines": [{"frequency_cm-1": 70, "symmetry": "E″", "area_percent_of_strongest": 87, "kinetic_energy_and_motion": "Ba 100%"}, {"frequency_cm-1": 74, "symmetry": "A1′", "area_percent_of_strongest": 69, "kinetic_energy_and_motion": "Ba 96%"}, {"frequency_cm-1": 84, "symmetry": "E′", "area_percent_of_strongest": 87, "kinetic_energy_and_motion": "Ba 87%"}, {"frequency_cm-1": 130, "symmetry": "E′", "area_percent_of_strongest": 4, "kinetic_energy_and_motion": "Na 42%, Ba 35%, P 23%"}, {"frequency_cm-1": 162, "symmetry": "E″", "area_percent_of_strongest": "<1", "kinetic_energy_and_motion": "Na 100%; stretches Na–P"}, {"frequency_cm-1": 167, "symmetry": "E′", "area_percent_of_strongest": 24, "kinetic_energy_and_motion": "Na 54%, P 41%; stretches Na–P"}, {"frequency_cm-1": 170, "symmetry": "E′", "area_percent_of_strongest": 20, "kinetic_energy_and_motion": "Na 65%, P 33%; stretches Na–P"}, {"frequency_cm-1": 188, "symmetry": "E′", "area_percent_of_strongest": 100, "kinetic_energy_and_motion": "P 85%; stretches Na–P"}, {"frequency_cm-1": 198, "symmetry": "A1′", "area_percent_of_strongest": 4, "kinetic_energy_and_motion": "Na 96%; stretches Na–P"}, {"frequency_cm-1": 215, "symmetry": "E′", "area_percent_of_strongest": 44, "kinetic_energy_and_motion": "P 99%"}], "optical_modes_by_where_symmetry_allows_them": {"Raman": "2A1′ + 2E″", "infrared": "3A2″", "Raman and infrared": "6E′", "neither Raman nor infrared": "A1″ + 2A2′"}, "mean_electronic_permittivity": 7.31}, "structure": {"cell": {"a": 7.902, "c": 4.67}, "sites": [["Na", "3f", 0.2417, 0, 0], ["Ba", "3g", 0.5859, 0, 0.5], ["P", "1b", 0, 0, 0.5], ["P", "2c", "1/3", "2/3", 0]], "relaxed_in": "r²SCAN+rVV10", "starting_structure": "a measured one from the Crystallography Open Database"}, "ground_state": {"method": "r²SCAN+rVV10", "program": "dft", "energy_above_hull_meV_per_atom": 0, "magnetic_order": "none"}, "notes_on_the_results": {"notes": ["The line at 70 cm⁻¹ is 87% as strong as the strongest, so a small error could make them change places.", "For the three strongest lines, the sites with at least 15% of the kinetic energy are: P1 (68%) and P2 (17%) in the E′ line at 188 cm⁻¹; Ba (100%) in the E″ line at 70 cm⁻¹; Ba (87%) in the E′ line at 84 cm⁻¹. An element's sites are numbered in the structure's order.", "With a least direct gap of only 1.21 eV in r²SCAN+rVV10, the Raman strengths are rough, and in our test a gap of 1.2 eV gave ZnO the wrong strongest line. They grow fast as a gap narrows, so any error in the gap shows in them, and a laser of 2.33 eV that is near the real gap, or above it, gives other strengths, by resonance.", "Polar modes are given at their transverse frequencies, with only the Raman area that is scattered within about 15 cm⁻¹ of those. Their longitudinal and oblique waves scatter at other frequencies, up to 262 cm⁻¹, and are left out of the lines, the total and the shares."]}, "run_times": {"this_property": ["r²SCAN+rVV10 finite-difference Γ-point phonons with their ground state (9 atoms, 112 k-points): 43 s on 16 vCPUs (AMD EPYC).", "r²SCAN DFPT permittivity and Born charges with their ground state (9 atoms, 112 k-points, further k-points of its own for the field's response): 29 s on 16 vCPUs (AMD EPYC).", "r²SCAN DFPT Raman tensors and χ⁽²⁾ with their ground state (9 atoms, 45 k-points, 588-point k-mesh for the density and further k-points of its own for the field's response): 2.3 min on 16 vCPUs (AMD EPYC).", "Together these used 56 vCPU-minutes."]}}